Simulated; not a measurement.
{"formula": "V2RuIr5", "space_group": "Pbam", "property": "optical response and colour of a metal", "method": {"name": "r²SCAN", "program": "dft", "known_error": "In our tests on 21 metals, its reflectance near 633 nm missed the measured one by 4 percentage points in the median, but by 19 to 28 in copper, TiN and AuAl₂, and in an earlier test by 38 in VN."}, "notes": ["The spectrum is that of independent particles, without local fields or spin–orbit coupling. The free electrons' damping isn't calculated, but taken as 0.1 eV. The transitions between bands are smeared by 0.1 eV, and their lifetimes, which would smooth peaks and dips, are left out.", "A reflectance is a flat surface's at normal incidence, and the colour is that of its mirror reflection in daylight. They and ε are means over polarisations. The film is free-standing and has that mean ε, and the sunlight is AM1.5G. The sphere is far smaller than the wavelength, and a value for a range is a mean over photon energy. The dip is the lowest clear local minimum from 390 to 750 nm, and its place is only rough.", "The lowest plasmon is taken as the first energy at which ε₁ rises through zero with an ε₂ under 2, or under 5 if that zero is sharp."], "structure": {"cell": {"a": 5.38, "b": 10.763, "c": 3.8}, "sites": [["V", "4g", 0.2451, 0.1228, 0], ["Ru", "2b", 0, 0, 0.5], ["Ir", "2d", 0, 0.5, 0.5], ["Ir", "4g", 0.2483, 0.876, 0], ["Ir", "4h", 0.0006, 0.7504, 0.5]], "relaxed_in": "r²SCAN", "starting_structure": "a calculated one from the Alexandria database"}, "values": {"unscreened_plasma_energy_of_free_electrons_eV": 5.06, "least_unscreened_plasma_energy_over_polarisations_eV": 4.99, "polarisation_of_plasmon_and_onset": "none, as they are those of the mean ε", "lowest_plasmon_eV": null, "interband_onset_eV": null, "reflectance_percent": {"450 nm": 72, "550 nm": 67, "633 nm": 65, "650 nm": 66}, "permittivity_at_633_nm": {"ε1": 0.51, "ε2": 43}, "dip_in_reflectance": {"wavelength_nm": 620, "reflectance_percent": 65}, "interband_ε2": {"0.5 eV": 67, "0.75 eV": 48, "1 eV": 73, "1.25 eV": 70, "1.5 eV": 64, "2 eV": 43, "3 eV": 30, "5 eV": 9.4}, "colour_CIELAB": {"L*": 85, "a*": 0, "b*": -4, "C*": 4}, "sunlight_absorbed_by_an_opaque_piece_percent": 30, "daylight_through_a_10_nm_film_percent": 7, "width_of_hyperbolic_range_eV": 0.0, "absorption_of_a_small_sphere_in_water_um2_per_um3": {"400 to 700 nm": 5.9, "700 to 1350 nm": 2.2}, "mean_interband_ε2_from_800_to_2500_nm": 64}, "ground_state": {"method": "r²SCAN", "program": "dft", "energy_above_hull_meV_per_atom": 10, "magnetic_order": "none"}, "notes_on_the_results": {"notes": ["The free electrons' plasma energy is 5.06 eV (5.1 along a, 5.0 along b and 5.0 along c). The mean ε₁ first rises through zero at 0.75 eV, but with an ε₂ of 54 that is too damped to count as a plasmon. The mean ε has no plasmon up to 24 eV.", "Up to 8 eV, the mean ε₂ of the transitions between bands has a local peak of 79 at 1.1 eV. It is already over 1 at 0.3 eV, the lowest energy that is looked at, so no onset is given.", "The absorption of a small sphere of it in water has no strong, clear peak between 0.5 and 5 eV, but rises to 42 μm² per μm³ by 5 eV. The sphere's plasmon needs ε₁ near −3.5 and a small ε₂.", "From 1.39 eV to 1.47 eV, ε₁ is negative for one polarisation and positive for another. But to count as hyperbolic it has to be larger in size than ε₂ in both, and no such range is 0.05 eV wide. Within that stretch it comes nearest at 1.44 eV, where ε is 1.5 + 65i along a, 2.6 + 67i along b and −2.3 + 70i along c."]}, "run_times": {"this_property": ["r²SCAN single point with independent-particle optics (16 atoms, 270 k-points, 135-point k-mesh for the optics, 279 bands, k·p interpolation between the k-points): 8.4 min on 4 vCPUs (Intel Xeon)."]}}